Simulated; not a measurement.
{"formula": "Hf2GaC", "space_group": "R3m", "property": "electric field gradients and quadrupole couplings", "method": {"name": "r²SCAN", "program": "dft", "known_error": "In our tests on 74 crystals, 83 quadrupole couplings of various elements lay typically 10% from the measured ones, and within 25% four times in five, though small ones can be far off."}, "notes": ["The gradients are for atoms at rest. Vzz is the tensor's principal value of largest size. A coupling is the size of eQVzz/h, for the isotope's tabulated quadrupole moment Q (Stone, IAEA, INDC(NDS)-0833, 2021). A site's number counts its element's sites in the structure's order.", "Spin–orbit coupling is left out, which can move the gradients at and beside Hf. In our tests it moved some heavy elements' by next to nothing, and Bi's in Bi₂Se₃ by over half."], "caution": "Some of these results are doubtful; see the notes after them.", "values": {"sites": {"Hf1": {"Vzz_1e21_V_per_m2": 10.1, "asymmetry": 0.0, "isotope": "177Hf", "quadrupole_coupling_size_MHz": 825, "highest_NQR_line_MHz": 177}, "Hf2": {"Vzz_1e21_V_per_m2": 5.5, "asymmetry": 0.0, "isotope": "177Hf", "quadrupole_coupling_size_MHz": 448, "highest_NQR_line_MHz": 96.0}, "Ga": {"Vzz_1e21_V_per_m2": -16.7, "asymmetry": 0.0, "Vzz_axis": "along c", "isotope": "69Ga", "quadrupole_coupling_size_MHz": 69.1, "highest_NQR_line_MHz": 34.5}, "C": {"Vzz_1e21_V_per_m2": 0.34, "asymmetry": 0.0}}}, "structure": {"cell": {"a": 3.265, "c": 21.13}, "sites": [["Hf", "3a", 0, 0, 0], ["Hf", "3a", 0, 0, 0.2152], ["Ga", "3a", 0, 0, 0.4411], ["C", "3a", 0, 0, 0.6093]], "relaxed_in": "r²SCAN", "starting_structure": "a calculated one from the Alexandria database"}, "ground_state": {"method": "r²SCAN", "program": "dft", "energy_above_hull_meV_per_atom": 58, "magnetic_order": "none"}, "notes_on_the_results": {"notes": ["By Löwdin's projections, Ga's p orbital along the axis of Vzz holds 1.06 electrons, and the two across it 0.63 each on average. These counts move charge from anions to cations, so they compare only between sites with like neighbours, and to about 0.03 electron. In our tests such counts followed large changes of a gradient, but not always those of about 10%.", "At Hf1, Hf2 and C, a coarser mesh of k-points may change the gradient by up to a quarter, or by 0.04 × 10²¹ V/m² where it is small.", "The remaining notes are on the crystal's structure and ground state.", "Another structure of this formula, one built by analogy with a form of Hf₂InC, in space group P6_3/mmc, lies 38 meV per atom below the crystal."]}, "run_times": {"this_property": ["r²SCAN single point with electric field gradients (4 atoms, 17,150 k-points): 36 s on 16 vCPUs (AMD EPYC).", "r²SCAN single point with electric field gradients (4 atoms, 6,250 k-points): 52 s on 4 vCPUs (AMD EPYC).", "r²SCAN single point (4 atoms, 3,200 k-points): 34 s on 4 vCPUs (AMD EPYC).", "Together these used 15 vCPU-minutes."]}}